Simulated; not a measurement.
{"film": "amorphous In–Ga–Zn oxide (In:Ga:Zn = 2:1:1)", "defect": "one added H", "method": "Plane-wave PAW DFT in VASP 6.6.1, with the potentials In_d, Ga_d_GW, Zn, O and H, at 450 eV, in a periodic amorphous cell of about 72 metal atoms, made self-consistent at the one k-point (¼, ¼, ¼). Each run begins with a rough one in PBEsol, which in a charged cell gives a BRMIX warning, as it starts from neutral atoms. Every run is a single point at a structure that r²SCAN relaxed in our DFT code, in a cell that a learned potential had quenched. A defect's structure is a minimum from a search about one site. It needn't be the lowest there, nor its charge the stable one. The cell has one defect for about 100 O, and a uniform background cancels any charge. Its O are matched to the perfect film's by the least movement, which also names any vacant site, and a distance from the defect is from the nearest of that site and its H. The O K edge is the absorption of X-rays by one O's 1s electron, in the dipole approximation, as the mean of three polarisations. The cell is made self-consistent, without spin, with a whole 1s electron or half of one taken from that O and from the cell, in the meta-GGA r²SCAN or LAK. With that density held, the empty levels are found at four special k-points. A line's energy is its level, plus the cost in total energy of the whole hole in the same functional, plus one constant for each method, which puts crystalline ZnO's highest peak at 537.6 eV, the median of seven published spectra, which span 1.1 eV. Lines are Gaussians, 1 eV wide at half height, and there are no vibrations or excitations of a second electron. Everything is for 528 to 548 eV. The edge is where the cross-section first reaches 0.25 Mb, the mean energy is weighted by it, and a peak is a maximum that stands out by 3% of the highest. An initial-state shift is the depth of r²SCAN's 1s level with no hole, less the mean in the perfect cell. For that, the levels of the half of the atoms that lie furthest from the defect are aligned with the perfect cell's. The O is the hydroxyl's, or at a vacancy the one within 4 Å whose level the vacancy changes most, up or down. It's compared with the O at the same site of the perfect film. A film's spectrum would be the mean over all its O. The initial-state shifts aren't corrected for the charged defect's periodic images or background. In, Ga and Zn count as bonded to O within 2.65, 2.35 and 2.5 Å, and to H within 2.45, 2.2 and 2.25, and H to O within 1.3.", "film's_making": "The film is modelled by 8 cubic, periodic and stoichiometric cells of 171 atoms, with no surface and no hydrogen of their own. A learned potential cooled each from a melt, at 10 K/ps from 1,900 to 700 K, at no pressure. r²SCAN relaxed the cells to zero pressure, though a cube keeps a shear stress of about 1 GPa, and aged them: it put a vacancy (neutral, and +2) or a proton at each O, or a hydride beside each metal atom, relaxed, undid that and relaxed again, and kept any form that was over 0.04 eV lower with no O–O or metal–metal bond. A wider search can still find lower ones. A sputtered or ALD film isn't made so, and its structure may differ.", "known_errors": "At three sites in r²SCAN with a whole hole, a 3×3×3 mesh in place of the four k-points changed the cross-section by 1% on average, and moved the edge and peaks by at most 0.1 eV, though a faint peak can come or go. No larger cell was tried, and no second code has repeated a spectrum.", "lab_check": "Six measured peaks of crystalline β-Ga₂O₃, In₂O₃ and Mg(OH)₂ were compared with our nearest ones. On the scale that we had fixed beforehand, from the highest peaks of ZnO and MgO, r²SCAN's with a whole hole were 1.0 eV off on average, or 30% of the peaks' spacing, which misses our bar of 15%. That matched different peaks of MgO, so after seeing the spectra we set the scale here on ZnO alone. On it the miss is 0.5 eV (15%) with a whole hole in either functional, which is no fresh test. Half a hole does as well on the oxides, but gives no separate first peak in the hydroxide. The heights weren't checked, and we found no measured spectrum of a film like these or of a defect.", "series": "O K edges: added H atoms in amorphous In–Ga–Zn oxide (In:Ga:Zn = 2:1:1)", "cell": {"name": "cell 8, site 126", "atoms_with_no_defect": "In36 Ga18 Zn18 O99", "side_Å": 12.94, "film's_density_g/cm³": 6.1}, "charge": "+1", "hydrogen_is": "a hydroxyl", "atoms_within_4_Å_of_the_defect_or_described_below,_by_their_numbers_in_this_cell,_xyz_in_Å": "H 171: 0.00 0.00 0.00; O 79: 0.93 -0.05 -0.29; O 141: -2.26 -0.78 0.27; Zn 63: 0.87 -0.61 -2.30; In 35: 1.98 -0.49 1.55; Zn 69: 1.61 1.87 -1.16; O 157: 0.25 -1.40 2.42; O 86: 0.06 2.85 -0.21; O 100: -1.83 1.38 -1.73; Ga 36: -1.77 2.26 -0.17; Zn 64: -2.12 -0.49 -1.91; Zn 70: -1.48 -1.75 1.79; O 93: -1.91 1.82 1.56; O 83: 1.03 1.34 2.62; O 161: -0.74 -1.58 -2.84; O 158: 1.00 1.15 -3.01; In 17: 1.11 3.25 1.62; O 117: 2.35 -1.83 -2.41; O 88: 2.45 -2.71 1.23; In 3: -0.51 0.30 3.86; O 140: 2.80 2.76 0.34; In 9: -3.55 0.43 1.71; O 73: 3.47 0.75 -1.77; O 163: -2.30 -0.59 3.20", "about_this_form": ["The film doesn't go back once this defect is undone, so its changes include a lasting rearrangement."], "O": "atom 79", "is": "a hydroxyl's O", "neighbours_(and_how_many_O_each_metal_has)": "Zn at 2.08 Å (4 O), In at 2.17 Å (6 O), Zn at 2.21 Å (6 O); H at 0.972 Å", "from_the_defect_Å": 0.97, "in_the_perfect_film": "Ga at 1.95 Å (5 O), Zn at 2.01 Å (4 O), In at 2.14 Å (6 O), Zn at 2.17 Å (6 O)", "moved_from_there_Å": 0.24, "initial-state_shift_in_r²SCAN_eV": 1.12, "of_which_the_change_from_the_perfect_film_eV": 0.93, "absorption_in_the_perfect_film": {"cross-section_in_Mb_at_every_0.5_eV_from_528_eV": {"r²SCAN, whole hole": "0.00 0.00 0.00 0.00 0.00 0.01 0.04 0.10 0.21 0.36 0.51 0.75 1.03 1.19 1.23 1.15 0.94 0.72 0.66 0.71 0.73 0.73 0.73 0.68 0.66 0.63 0.53 0.42 0.34 0.29 0.27 0.26 0.24 0.25 0.28 0.29 0.25 0.23 0.25 0.28 0.31", "r²SCAN, half a hole": "0.00 0.00 0.00 0.00 0.01 0.03 0.08 0.15 0.24 0.34 0.47 0.65 0.87 1.07 1.24 1.34 1.12 0.90 0.88 0.88 0.88 0.97 0.96 0.89 0.89 0.85 0.74 0.59 0.46 0.39 0.35 0.31 0.30 0.33 0.34 0.30 0.27 0.27 0.29 0.31 0.34", "LAK, whole hole": "0.00 0.00 0.00 0.00 0.00 0.01 0.05 0.11 0.22 0.36 0.52 0.77 1.06 1.19 1.19 1.09 0.89 0.70 0.65 0.68 0.68 0.68 0.68 0.63 0.63 0.62 0.52 0.42 0.34 0.29 0.27 0.25 0.24 0.24 0.28 0.28 0.24 0.22 0.24 0.28 0.31"}, "peaks_in_eV_(and_Mb)": {"r²SCAN, whole hole": "534.9 (1.23), 538.7 (0.73), 545.3 (0.29)", "r²SCAN, half a hole": "535.4 (1.34), 538.7 (0.99), 544.9 (0.34)", "LAK, whole hole": "534.7 (1.20), 538.7 (0.69), 545.3 (0.29)"}, "edge_eV": {"r²SCAN, whole hole": 532.15, "r²SCAN, half a hole": 532.04, "LAK, whole hole": 532.11}, "mean_energy_eV": {"r²SCAN, whole hole": 538.12, "r²SCAN, half a hole": 538.41, "LAK, whole hole": 538.08}}, "absorption_with_the_defect": {"cross-section_in_Mb_at_every_0.5_eV_from_528_eV": {"r²SCAN, whole hole": "0.00 0.00 0.00 0.00 0.00 0.00 0.00 0.00 0.01 0.04 0.09 0.20 0.42 0.72 1.07 1.36 1.47 1.48 1.29 1.02 0.86 0.73 0.67 0.62 0.62 0.64 0.60 0.58 0.57 0.53 0.50 0.44 0.36 0.32 0.31 0.29 0.28 0.27 0.27 0.28 0.29", "r²SCAN, half a hole": "0.00 0.00 0.00 0.00 0.00 0.00 0.00 0.00 0.02 0.05 0.10 0.18 0.27 0.40 0.58 0.75 0.98 1.29 1.48 1.41 1.24 1.08 0.92 0.81 0.82 0.85 0.85 0.83 0.79 0.76 0.70 0.55 0.45 0.42 0.39 0.37 0.35 0.33 0.32 0.32 0.32", "LAK, whole hole": "0.00 0.00 0.00 0.00 0.00 0.00 0.00 0.00 0.01 0.04 0.11 0.21 0.44 0.78 1.14 1.43 1.46 1.40 1.24 0.98 0.82 0.72 0.65 0.60 0.58 0.61 0.58 0.55 0.55 0.52 0.48 0.44 0.37 0.31 0.31 0.29 0.28 0.26 0.27 0.28 0.28"}, "peaks_in_eV_(and_Mb)": {"r²SCAN, whole hole": "536.3 (1.49)", "r²SCAN, half a hole": "537.1 (1.48)", "LAK, whole hole": "535.8 (1.47)"}, "edge_eV": {"r²SCAN, whole hole": 533.64, "r²SCAN, half a hole": 533.91, "LAK, whole hole": 533.61}, "mean_energy_eV": {"r²SCAN, whole hole": 538.97, "r²SCAN, half a hole": 539.7, "LAK, whole hole": 538.92}}, "change_from_the_perfect_film_eV": {"edge": {"r²SCAN, whole hole": 1.49, "r²SCAN, half a hole": 1.87, "LAK, whole hole": 1.5}, "mean energy": {"r²SCAN, whole hole": 0.85, "r²SCAN, half a hole": 1.29, "LAK, whole hole": 0.84}}, "run_times": ["r²SCAN ground state, with core levels and field gradients, in VASP, 2 runs (171 to 172 atoms): 875 to 1,074 s each on 16 vCPUs (AMD EPYC, Intel Xeon).", "r²SCAN single point with a core hole, and its absorption at that density, in VASP, 2 runs (171 to 172 atoms): 2,069 to 2,584 s each on 16 vCPUs (Intel Xeon).", "r²SCAN single point with half a core hole, and its absorption at that density, in VASP, 2 runs (171 to 172 atoms): 1,439 to 2,187 s each on 16 vCPUs (AMD EPYC).", "LAK single point with a core hole, and its absorption at that density, in VASP, 2 runs (171 to 172 atoms): 1,516 to 2,873 s each on 16 vCPUs (AMD EPYC).", "LAK ground state, with core levels and field gradients, in VASP, 2 runs (171 to 172 atoms): 663 to 758 s each on 16 vCPUs (AMD EPYC, Intel Xeon)."]}